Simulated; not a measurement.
{"formula": "Ru2O2F3", "space_group": "C2/c", "property": "electric field gradients and quadrupole couplings", "method": {"name": "r²SCAN", "program": "dft", "known_error": "In our tests on 74 crystals, none a known magnet or with a U, 83 quadrupole couplings lay typically 10% from the measured ones, but small ones can be far off, and in four salts with nearly degenerate d orbitals Fe's Mössbauer splittings were mostly 1.6 to 3 times too large."}, "notes": ["The gradients are for atoms at rest. Vzz is the tensor's principal value of largest size. A coupling is the size of eQVzz/h, for the isotope's tabulated quadrupole moment Q (Stone, IAEA, INDC(NDS)-0833, 2021). A site's number counts its element's sites in the structure's order.", "The gradients are those of the magnetic state, whose order, uneven filling of the orbitals or slight distortion can give a site a gradient or an asymmetry that the structure's symmetry forbids. Where it makes a site's atoms differ, the largest is given. An NQR line leaves out the hyperfine field of that order, which would split it.", "The remaining notes are on the crystal's structure and ground state.", "r²SCAN can choose the wrong magnetic order, or give one to a crystal that really has none."], "caution": "The crystal's structure or ground state is in some doubt; see the notes after the results.", "structure": {"cell": {"a": 12.268, "b": 4.897, "c": 5.396, "beta": 106.61}, "sites": [["Ru", "8f", 0.1593, 0.2453, 0.3217], ["O", "8f", 0.1965, 0.085, 0.6643], ["F", "4e", 0, 0.0949, 0.25], ["F", "8f", 0.104, 0.416, 0.9693]], "relaxed_in": "r²SCAN", "starting_structure": "a guess, made by putting other elements into another crystal's structure, and relaxing or resizing it with learned potentials"}, "values": {"sites": {"Ru": {"Vzz_1e21_V_per_m2": -14.0, "asymmetry": 0.25, "isotope": "101Ru", "quadrupole_coupling_size_MHz": 156, "highest_NQR_line_MHz": 46.1}, "O": {"Vzz_1e21_V_per_m2": -11.8, "asymmetry": 0.13, "Vzz_axis": "at 77° to its shortest bond (to Ru)", "isotope": "17O", "quadrupole_coupling_size_MHz": 7.33, "highest_NQR_line_MHz": 2.19}, "F1": {"Vzz_1e21_V_per_m2": 15.5, "asymmetry": 0.22}, "F2": {"Vzz_1e21_V_per_m2": 14.8, "asymmetry": 0.59}}}, "ground_state": {"method": "r²SCAN", "program": "dft", "energy_above_hull_meV_per_atom": 0, "magnetic_order": "antiferromagnetic"}, "notes_on_the_results": {"notes": ["Among the atoms of O, Vzz lies along 2 different directions.", "By Löwdin's projections, O's p orbital along the axis of Vzz holds 1.76 electrons, and the two across it 1.50 each on average. These counts move charge from anions to cations, so they compare only between sites with like neighbours, and to about 0.03 electron. In our tests such counts followed large changes of a gradient, but not always those of about 10%.", "The remaining notes are on the crystal's structure and ground state.", "In r²SCAN, a gap as narrow as this crystal's is often half the real one, or less."]}, "run_times": {"this_property": ["r²SCAN single point with electric field gradients (28 atoms, 270 k-points, spin-polarised): 49 s on 16 vCPUs (AMD EPYC).", "r²SCAN single point (28 atoms, 270 k-points, spin-polarised): 59 s on 16 vCPUs (AMD EPYC).", "Together these used 29 vCPU-minutes."]}}